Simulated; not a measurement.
{"formula": "Tb2OS2", "space_group": "P2_1/c", "property": "phonon spectrum", "method": {"name": "harmonic phonons by finite displacements in r²SCAN", "program": "Our DFT code for the forces and phonopy 4.13 for the interpolation, with our own scripts for the force constants and sums", "known_error": "In our tests of r²SCAN on insulators without moments, the highest optical frequency at Γ, without any longitudinal shift, was typically 1.3% from the measured one (91 crystals) and the entropy at 298 K 1.2% (62), with nine in ten within about 6 and 4%, but one soft polar mode was 30% too low."}, "notes": ["The force constants are from frozen waves at 8 distinct wavevectors, on a superlattice that is at least 13 Å across.", "The LO–TO splitting is from Born charges and ε∞ found by perturbation theory in our DFT code with r²SCAN.", "The sums over the modes are given whether or not the crystal survives to each temperature, and leave out anharmonicity and thermal expansion.", "The sums also lack the part of the 4f electrons that are held in the core.", "An instability between the calculated wavevectors could be missed, as could a weak one to a uniform strain.", "The Debye temperature is that of a Debye spectrum with the same mean frequency, and can lie far from the usual one, which rests on the sound waves.", "The dispersion's lines are in the reciprocal axes of the conventional cell, and run from Γ up to the wave that doubles the primitive cell. A point with * is interpolated, which is least sure for the lowest branches, and can make a real mode imaginary. At ζ = 0 the longitudinal modes have their shift for that direction.", "Wavevectors q are in the reciprocal axes of the conventional cell.", "Our tests of these vibrations against measurement had no crystal with a partly filled 4f shell in the core.", "The remaining notes are on the crystal's structure and ground state.", "Tb is calculated as trivalent, with its 4f electrons held in the core, so their moment and levels are left out. Its PAW file is pslibrary's, regenerated with an added f projector that was set by agreement with VASP.", "Tb's filled 4f level can really lie above the anions' bands, and narrow the gap greatly.", "The gap in r²SCAN is usually too narrow, unless a real 4f level lies inside it."], "caution": "The crystal's structure or ground state is in some doubt; see the notes after the results.", "structure": {"cell": {"a": 8.296, "b": 6.925, "c": 6.883, "beta": 99.35}, "sites": [["Tb", "4e", 0.0768, 0.1426, 0.3206], ["Tb", "4e", 0.3616, 0.554, 0.2495], ["O", "4e", 0.1167, 0.0871, 0.6496], ["S", "4e", 0.1796, 0.6355, 0.5737], ["S", "4e", 0.4233, 0.2231, 0.4699]], "relaxed_in": "r²SCAN", "starting_structure": "a calculated one from the Materials Project"}, "values": {"has_imaginary_modes": false, "highest_frequency_cm-1": 523, "optical_frequencies_at_gamma_cm-1": [66, 67, 82, 82, 84, 97, 98, 101, 105, 110, 114, 119, 124, 127, 132, 143, 144, 156, 158, 160, 176, 178, 181, 190, 191, 192, 203, 205, 208, 219, 221, 223, 229, 234, 237, 240, 240, 260, 266, 277, 279, 280, 283, 302, 308, 383, 387, 388, 391, 414, 422, 425, 434, 465, 466, 476, 523], "frequencies_at_zone_boundary_cm-1": {"q = (1/2, 0, 0)": [48, 49, 49, 60, 68, 73, 84, 90, 97, 99, 102, 102, 104, 109, 111, 112, 133, 137, 138, 144, 159, 160, 164, 171, 175, 182, 185, 188, 199, 206, 206, 214, 217, 220, 226, 234, 239, 244, 253, 260, 266, 266, 276, 277, 282, 298, 306, 307, 382, 385, 389, 393, 414, 422, 425, 460, 466, 478, 492, 522], "q = (0, 0, 1/2)": [52, 52, 57, 57, 79, 79, 93, 93, 96, 96, 99, 99, 109, 109, 123, 123, 126, 126, 140, 140, 147, 147, 180, 180, 186, 186, 192, 192, 202, 202, 209, 209, 221, 221, 230, 230, 234, 234, 254, 254, 265, 265, 272, 272, 296, 296, 297, 297, 389, 389, 392, 392, 419, 419, 440, 440, 472, 472, 507, 507], "q = (1/2, 0, 1/2)": [58, 58, 62, 62, 78, 78, 83, 83, 99, 99, 102, 102, 116, 116, 121, 121, 130, 130, 135, 135, 144, 144, 166, 166, 189, 189, 192, 192, 200, 200, 210, 210, 224, 224, 228, 228, 246, 246, 256, 256, 260, 260, 268, 268, 287, 287, 306, 306, 389, 389, 393, 393, 411, 411, 445, 445, 470, 470, 508, 508], "q = (0, 1/2, 0)": [60, 60, 61, 61, 82, 82, 84, 84, 94, 94, 105, 105, 107, 107, 119, 119, 126, 126, 141, 141, 146, 146, 162, 162, 181, 181, 192, 192, 199, 199, 213, 213, 216, 216, 226, 226, 243, 243, 262, 262, 264, 264, 280, 280, 286, 286, 312, 312, 386, 386, 398, 398, 417, 417, 444, 444, 466, 466, 512, 512], "q = (1/2, 1/2, 0)": [60, 60, 67, 67, 73, 73, 90, 90, 94, 94, 102, 102, 108, 108, 122, 122, 134, 134, 138, 138, 143, 143, 166, 166, 180, 180, 187, 187, 203, 203, 208, 208, 217, 217, 219, 219, 248, 248, 261, 261, 265, 265, 276, 276, 291, 291, 313, 313, 386, 386, 396, 396, 418, 418, 443, 443, 460, 460, 512, 512], "q = (1/2, 1/2, 1/2)": [63, 63, 71, 71, 74, 74, 90, 90, 96, 96, 97, 97, 114, 114, 116, 116, 134, 134, 136, 136, 161, 161, 164, 164, 181, 181, 185, 185, 203, 203, 209, 209, 221, 221, 230, 230, 248, 248, 256, 256, 259, 259, 278, 278, 293, 293, 298, 298, 386, 386, 389, 389, 421, 421, 430, 430, 487, 487, 506, 506], "q = (0, 1/2, 1/2)": [66, 66, 70, 70, 72, 72, 91, 91, 96, 96, 98, 98, 107, 107, 110, 110, 137, 137, 137, 137, 162, 162, 165, 165, 184, 184, 184, 184, 202, 202, 209, 209, 221, 221, 225, 225, 252, 252, 260, 260, 263, 263, 273, 273, 289, 289, 300, 300, 385, 385, 389, 389, 422, 422, 432, 432, 487, 487, 505, 505]}, "dispersion_cm-1": {"(ζ, 0, 0)": {"ζ = 0": [0, 0, 0, 66, 67, 82, 82, 84, 97, 98, 101, 105, 110, 114, 119, 124, 127, 132, 144, 144, 156, 160, 163, 177, 178, 181, 190, 192, 201, 203, 205, 219, 221, 223, 229, 234, 237, 238, 240, 260, 265, 266, 279, 280, 283, 297, 302, 308, 383, 387, 388, 393, 414, 422, 425, 463, 466, 476, 493, 523], "ζ = 1/4*": [25, 29, 45, 66, 67, 70, 87, 88, 92, 99, 100, 106, 109, 111, 112, 118, 135, 138, 141, 145, 147, 164, 166, 170, 179, 180, 189, 189, 200, 202, 208, 217, 218, 221, 229, 234, 237, 241, 247, 260, 265, 266, 278, 279, 283, 297, 304, 308, 383, 386, 389, 393, 414, 422, 425, 462, 466, 477, 492, 522], "ζ = 1/2": [48, 49, 49, 60, 68, 73, 84, 90, 97, 99, 102, 102, 104, 109, 111, 112, 133, 137, 138, 144, 159, 160, 164, 171, 175, 182, 185, 188, 199, 206, 206, 214, 217, 220, 226, 234, 239, 244, 253, 260, 266, 266, 276, 277, 282, 298, 306, 307, 382, 385, 389, 393, 414, 422, 425, 460, 466, 478, 492, 522]}, "(0, ζ, 0)": {"ζ = 0": [0, 0, 0, 66, 67, 82, 82, 84, 97, 98, 101, 106, 110, 114, 119, 124, 127, 132, 143, 144, 156, 158, 160, 176, 178, 181, 190, 191, 192, 205, 208, 212, 221, 223, 229, 234, 237, 240, 240, 260, 266, 277, 279, 280, 280, 283, 308, 314, 387, 388, 391, 401, 414, 425, 434, 449, 465, 476, 487, 523], "ζ = 1/4*": [32, 34, 56, 69, 77, 82, 82, 83, 89, 96, 98, 98, 108, 114, 122, 122, 130, 134, 138, 141, 149, 157, 166, 167, 178, 183, 185, 192, 193, 206, 212, 214, 218, 219, 226, 227, 237, 246, 249, 260, 266, 275, 277, 278, 280, 288, 310, 313, 386, 387, 393, 406, 408, 425, 434, 455, 462, 467, 500, 520], "ζ = 1/2": [60, 60, 61, 61, 82, 82, 84, 84, 94, 94, 105, 105, 107, 107, 119, 119, 126, 126, 141, 141, 146, 146, 162, 162, 181, 181, 192, 192, 199, 199, 213, 213, 216, 216, 226, 226, 243, 243, 262, 262, 264, 264, 280, 280, 286, 286, 312, 312, 386, 386, 398, 398, 417, 417, 444, 444, 466, 466, 512, 512]}, "(0, 0, ζ)": {"ζ = 0": [0, 0, 0, 66, 67, 82, 82, 84, 97, 98, 101, 105, 110, 114, 119, 124, 127, 132, 144, 149, 156, 160, 176, 178, 179, 181, 190, 192, 192, 203, 205, 213, 219, 221, 223, 233, 234, 237, 240, 260, 266, 275, 279, 280, 283, 288, 302, 308, 383, 387, 388, 414, 421, 422, 425, 453, 466, 476, 481, 523], "ζ = 1/4*": [29, 32, 56, 64, 66, 81, 82, 90, 94, 97, 99, 105, 110, 114, 117, 121, 128, 128, 143, 148, 149, 156, 177, 179, 181, 181, 191, 195, 201, 201, 207, 215, 215, 222, 230, 232, 232, 236, 239, 259, 267, 273, 275, 275, 287, 292, 301, 305, 385, 388, 389, 403, 417, 426, 433, 444, 468, 477, 490, 519], "ζ = 1/2": [52, 52, 57, 57, 79, 79, 93, 93, 96, 96, 99, 99, 109, 109, 123, 123, 126, 126, 140, 140, 147, 147, 180, 180, 186, 186, 192, 192, 202, 202, 209, 209, 221, 221, 230, 230, 234, 234, 254, 254, 265, 265, 272, 272, 296, 296, 297, 297, 389, 389, 392, 392, 419, 419, 440, 440, 472, 472, 507, 507]}}, "density_of_states": {"bin_width_cm-1": 40, "percent_of_modes": [1, 9, 16, 11, 11, 13, 13, 7, 0, 6, 6, 4, 3, 0]}, "mean_frequency_cm-1": 226, "mean_frequency_by_element_cm-1": {"Tb": 122, "O": 417, "S": 234}, "debye_temperature_of_the_mean_frequency_K": 433, "widest_gap_cm-1": 68, "branch_groups": [{"branches": 48, "range_cm-1": [0, 314], "kinetic_energy_percent": {"Tb": 49, "S": 48}}, {"branches": 12, "range_cm-1": [382, 523], "kinetic_energy_percent": {"O": 91}}], "zero_point_energy_meV_per_atom": 42.0, "vibrational_free_energy_meV_per_atom": {"50 K": 42, "100 K": 39, "200 K": 23, "298 K": -2, "600 K": -119, "1000 K": -334}, "vibrational_entropy_J_per_K_mol_atoms": {"50 K": 2.7, "100 K": 8.9, "200 K": 20.2, "298 K": 28.6, "600 K": 44.9, "1000 K": 57.4}, "isochoric_heat_capacity_J_per_K_mol_atoms": {"50 K": 5.5, "100 K": 12.6, "200 K": 19.6, "298 K": 22.1, "600 K": 24.2, "1000 K": 24.7}, "isochoric_specific_heat_at_298_K_J_per_g_K": 0.278, "mean_on_site_force_constant_N_per_m": {"Tb": 173, "O": 170, "S": 111}, "rms_displacement_along_one_axis_at_298_K_Å": {"Tb": 0.075, "O": 0.078, "S": 0.085}, "rms_displacement_along_one_axis_at_0_K_Å": {"Tb": 0.032, "O": 0.053, "S": 0.05}, "rms_displacement_by_axis_at_298_K_Å": {"Tb": {"a": 0.076, "b": 0.074, "c": 0.075}, "O": {"a": 0.078, "b": 0.077, "c": 0.079}, "S": {"a": 0.085, "b": 0.083, "c": 0.085}}}, "ground_state": {"method": "r²SCAN", "program": "our DFT code", "energy_above_hull_meV_per_atom": 6, "magnetic_order_without_4f_moments": "none"}, "notes_on_the_results": {"notes": ["The optical frequencies at Γ are without the shift of the longitudinal modes, which takes none above the highest.", "The zone's boundary is listed only where a wave doubles the cell. The softest mode there has 85% of its kinetic energy on Tb, and moves the atoms mostly along c. Tb moves furthest.", "The remaining notes are on the crystal's structure and ground state.", "Learned potentials relaxed some other structures of this formula and put them higher, and DFT didn't calculate them, so one may still be lower."]}, "run_times": {"this_property": ["Our DFT code, r²SCAN single point (20 atoms, 48 k-points): 24 s on 4 vCPUs (AMD EPYC).", "Our DFT code, r²SCAN single point, 138 runs: from 8 s (20 atoms, 48 k-points) to 76 s (40 atoms, 24 k-points) on 16 vCPUs, summing to 62 min.", "Our DFT code, r²SCAN DFPT permittivity and Born charges with their ground state (20 atoms, 40 k-points, 192-point k-mesh for the field's response in a reduced basis): 4.8 min on 16 vCPUs (AMD EPYC).", "phonopy, phonon spectrum and thermal properties from given force constants (20 atoms): 12 s on 4 vCPUs (Intel Xeon).", "phonopy, phonon density of states from given force constants (20 atoms): 4 s on 4 vCPUs (Intel Xeon).", "phonopy, phonon dispersion from given force constants (20 atoms): 2 s on 4 vCPUs (Intel Xeon).", "Together these used 18 vCPU-hours."]}}